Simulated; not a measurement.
{"formula": "Mg16CuAl12", "space_group": "Cm", "property": "plasma frequency and Fermi velocity", "method": {"name": "r²SCAN", "program": "The DFT code and BoltzTraP2 26.3.1", "known_error": "In our tests on 28 metals, its plasma frequencies missed the measured ones by 13% in the median and were mostly too high, most of all in the magnets Fe and FeSn, at 1.7 and 2.6 times the measured."}, "notes": ["BoltzTraP2 interpolated the bands from 2062 irreducible k-points. The sums over the Fermi surface are at 300 K, without spin–orbit coupling. The plasma frequency is Drude's, unscreened. All electrons are taken to have one mean free path λ, which isn't calculated. Correlations that make electrons heavier are left out."], "values": {"plasma_frequency_eV": 4.15, "rms_fermi_velocity_1e5_m_per_s": 6.42, "resistivity_times_mean_free_path_1e-16_ohm_m2": 19.9, "lowest_plasma_frequency_eV": 4.1, "highest_plasma_frequency_eV": 4.18, "resistivity_times_mean_free_path_along_best_axis_1e-16_ohm_m2": 19.7, "resistivity_times_mean_free_path_along_worst_axis_1e-16_ohm_m2": 20.2}, "structure": {"cell": {"a": 10.384, "b": 14.629, "c": 8.959, "beta": 124.55}, "sites": [["Mg", "2a", 0, 0, 0], ["Mg", "2a", 0.0095, 0, 0.356], ["Mg", "2a", 0.3156, 0, 0.0572], ["Mg", "2a", 0.3813, 0, 0.6878], ["Mg", "4b", 0.018, 0.3086, 0.6617], ["Mg", "4b", 0.0469, 0.3677, 0.3604], ["Mg", "4b", 0.2033, 0.2013, 0.0304], ["Mg", "4b", 0.3297, 0.3258, 0.3541], ["Mg", "4b", 0.3466, 0.3409, 0.7504], ["Mg", "4b", 0.4483, 0.1548, 0.9509], ["Cu", "2a", 0.6791, 0, 0.7058], ["Al", "2a", 0.6428, 0, 0.1772], ["Al", "2a", 0.8176, 0, 0.5433], ["Al", "4b", 0.0974, 0.0928, 0.7139], ["Al", "4b", 0.186, 0.1854, 0.5324], ["Al", "4b", 0.2302, 0.408, 0.9812], ["Al", "4b", 0.2695, 0.0912, 0.3372], ["Al", "4b", 0.4987, 0.3133, 0.1635]], "relaxed_in": "r²SCAN", "starting_structure": "a calculated one from the Alexandria database"}, "ground_state": {"method": "r²SCAN", "program": "dft", "energy_above_hull_meV_per_atom": 22, "magnetic_order": "none"}, "notes_on_the_results": {"notes": ["The plasma frequency is 4.18 eV along b, 4.17 at 7° from c and 4.10 at 7° from the normal to the bc plane, with a root mean square of 4.15. On their own k-mesh, these sums have 0.31 states per eV and atom at the Fermi level.", "The resistivity times λ is 19.7 × 10⁻¹⁶ Ω m² at 4° from c, 19.8 along b and 20.2 at 4° from the normal to the bc plane, with a harmonic mean of 19.9."]}, "run_times": {"this_property": ["r²SCAN single point with band energies, 10 runs (29 atoms, 90 k-points): from 34 s (bands at 52 k-points) to 4.0 min (bands at 1,031 k-points) on 16 vCPUs (AMD EPYC), summing to 22 min.", "BoltzTraP2, band interpolation and Boltzmann transport, 5 runs (29 atoms, 10 bands): from 5 s (52 irreducible k-points) to 30 s (2,062 irreducible k-points) on 4 vCPUs (AMD EPYC), summing to 59 s.", "Together these used 5.8 vCPU-hours."]}}